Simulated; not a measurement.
{"formula": "Y4In2O", "space_group": "P2_1/m", "property": "plasma frequency and Fermi velocity", "method": {"name": "r²SCAN", "program": "The DFT code and BoltzTraP2 26.3.1", "known_error": "In our tests on 28 metals, its plasma frequencies missed the measured ones by 13% in the median and were mostly too high, most of all in the magnets Fe and FeSn, at 1.7 and 2.6 times the measured."}, "notes": ["BoltzTraP2 interpolated the bands from 436 irreducible k-points. The sums over the Fermi surface are at 300 K, without spin–orbit coupling. The plasma frequency is Drude's, unscreened. All electrons are taken to have one mean free path λ, which isn't calculated. Correlations that make electrons heavier are left out.", "These are the figures of the magnetic order that is given, and can change much with that order."], "caution": "The crystal's structure or ground state is in some doubt; see the notes after the results.", "structure": {"cell": {"a": 6.37, "b": 6.851, "c": 9.068, "beta": 110.67}, "sites": [["Y", "2e", 0.0807, 0.25, 0.3513], ["Y", "2e", 0.1311, 0.25, 0.9497], ["Y", "4f", 0.464, 0.5024, 0.7236], ["In", "2e", 0.6926, 0.25, 0.0268], ["In", "2e", 0.8115, 0.25, 0.5873], ["O", "2e", 0.2984, 0.25, 0.208]], "relaxed_in": "r²SCAN", "starting_structure": "a calculated one from the Alexandria database"}, "values": {"plasma_frequency_eV": 1.68, "rms_fermi_velocity_1e5_m_per_s": 2.98, "resistivity_times_mean_free_path_1e-16_ohm_m2": 54.7, "lowest_plasma_frequency_eV": 1.22, "highest_plasma_frequency_eV": 2.18, "resistivity_times_mean_free_path_along_best_axis_1e-16_ohm_m2": 35.1, "resistivity_times_mean_free_path_along_worst_axis_1e-16_ohm_m2": 92.4, "spin_polarisation_of_current_percent": 5}, "ground_state": {"method": "r²SCAN", "program": "dft", "energy_above_hull_meV_per_atom": 40, "magnetic_order": "ferromagnetic"}, "notes_on_the_results": {"notes": ["The plasma frequency is 2.18 eV at 6° from c, 1.48 at 6° from the normal to the bc plane and 1.22 along b, with a root mean square of 1.68.", "The resistivity times λ is 35.1 × 10⁻¹⁶ Ω m² at 8° from c, 64.3 at 8° from the normal to the bc plane and 92.4 along b, with a harmonic mean of 54.7.", "The mean plasma frequency is 1.22 eV for the majority spin and 1.16 eV for the minority spin, which add in squares. In these sums the two spins have 0.21 and 0.11 states per eV and atom, with root-mean-square velocities of 2.64 and 3.56 × 10⁵ m/s. With one relaxation time, the current's spin polarisation is 5%, in favour of the majority spin.", "The remaining notes are on the crystal's structure and ground state.", "DFT often gives a metal weak moments that the real one lacks, so this one's may not be real."]}, "run_times": {"this_property": ["r²SCAN single point with band energies, 5 runs (14 atoms, 252 k-points, spin-polarised): from 42 s (bands at 63 k-points) to 78 s (bands at 436 k-points) on 16 vCPUs (AMD EPYC), summing to 5.0 min.", "BoltzTraP2, band interpolation and Boltzmann transport, 3 runs (14 atoms): from 2 s (12 bands, 63 irreducible k-points) to 4 s (13 bands, 436 irreducible k-points) on 4 vCPUs (AMD EPYC), summing to 9 s.", "Together these used 81 vCPU-minutes."]}}